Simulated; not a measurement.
{"formula": "Hg2As3Br", "space_group": "C2/c", "property": "point defect", "of": {"defect": "S on Br's site"}, "method": {"name": "HSE06 supercell at one k-point, with the atoms held where r²SCAN+rVV10 left them after a search in PBEsol, and corrected for its size", "program": "VASP 6.6.1, with our DFT code for the band gap and the permittivities, and pydefect 0.10.1 for the correction"}, "notes": ["Charges from +1 to −1 were calculated, in a supercell of 48 atoms whose images lie 10.6 Å apart. There, at one mean-value k-point, away from Γ, VASP relaxed ten defect structures with PBEsol, and then, with r²SCAN+rVV10, the best at each charge that the defect held. A relaxation stops, often at its first step in the second functional, once it is predicted to gain under 4 meV more in the first or 8 meV in the second, and that gain is counted. One that runs out of steps may have up to 50 meV left. The size correction (after Kumagai and Oba) uses a static permittivity of 18 to 21 by axis.", "VASP then ran HSE06 on four of the defect's structures and on the perfect cell, with the atoms held. Those are the states that were stable in r²SCAN or might become so, and the hybrid hasn't tested any other charge. The valence-band top is the perfect cell's highest level, moved by r²SCAN's step from its k-point to the true top, and the gap of 1.5 eV is HSE06's by our DFT code. These values leave out spin–orbit coupling, which hardly changes the ground state's gap.", "The remaining notes are on the crystal's structure and ground state.", "Without spin–orbit coupling, a narrow gap in r²SCAN+rVV10 of a compound of Sb, Te, Hg or Tl can be too wide as well as too narrow."], "caution": "Some of these results are doubtful; see the notes after them.", "structure": {"cell": {"a": 8.121, "b": 9.32, "c": 8.171, "beta": 99.25}, "sites": [["Hg", "8f", 0.2213, 0.1321, 0.1538], ["As", "4e", 0, 0.295, 0.25], ["As", "8f", 0.1292, 0.4387, 0.4855], ["Br", "4e", 0, 0.8653, 0.25]], "relaxed_in": "r²SCAN+rVV10", "starting_structure": "a calculated one from the Materials Project"}, "values": {"host_band_gap_eV": 1.46, "stable_charges": [1, -1], "transition_levels": [{"charges": "+1/-1", "above_valence_band_eV": 0.79, "below_conduction_band_eV": 0.67}]}, "ground_state": {"method": "r²SCAN+rVV10", "program": "our DFT code", "energy_above_hull_meV_per_atom": 0, "magnetic_order": "none"}, "notes_on_the_results": {"notes": ["As the Fermi level rises through the gap, the defect's charge goes from +1 to −1. (+1/−1) lies 0.79 eV above the valence-band top and 0.67 eV below the conduction-band bottom. It takes more than one electron at once (negative U), and there the charge 0 lies 0.66 eV higher by a hydrogen-like estimate.", "Counting from the valence-band top, the study from r²SCAN+rVV10's energies, in the same gap, has (+1/−1) at 0.60 eV.", "At a charge of −1, it has 5 Hg at 2.59 to 3.19 Å and 1 As at 3.81 Å, where Br had 6 Hg at 3.15 to 3.49 Å and 2 As at 3.81 Å (of which 1 Hg is now 3.80 Å away and 1 As is now 4.06 Å away), and one Hg atom has moved 0.7 Å towards the defect's site. At a charge of +1, it has 1 As at 2.23 Å and 3 Hg at 2.47 to 3.29 Å, where Br had 6 Hg at 3.15 to 3.49 Å and 2 As at 3.81 Å (of which 3 Hg are now 3.63 to 5.23 Å away and 2 As are now 4.29 to 5.19 Å away), and lies 2.3 Å off the site, and one Hg atom has moved 0.9 Å away from the defect's site.", "At a charge of +1 it has moved so far that it is really an interstitial beside a vacancy. Only the nearest neighbours are listed, so longer bonds may be left out.", "The remaining notes are on the crystal's structure and ground state.", "Learned potentials relaxed some other structures of this formula and put them higher, and DFT didn't calculate them, so one may still be lower."], "on_the_method": {"known_error": "Only two deep acceptors' levels were checked, which were 0.06 and 0.13 eV deeper than measured."}}, "run_times": {"this_property": ["Our DFT code, r²SCAN single point, 2 runs (12 atoms): 11 s (32 k-points) and 27 s (147 k-points) on 4 vCPUs (AMD EPYC).", "Our DFT code, r²SCAN single point with band energies, 3 runs (12 atoms, 32 k-points): from 8 s (bands at 55 k-points) to 11 s (bands at 72 k-points) on 16 vCPUs (AMD EPYC), summing to 28 s.", "Our DFT code, HSE06 single point with band energies (12 atoms, 63 k-points, bands at 8 k-points): 3.6 min on 16 vCPUs (AMD EPYC).", "Our DFT code, r²SCAN single point with band energies (12 atoms, 75 k-points, bands at 4 k-points): 18 s on 4 vCPUs (Intel Xeon).", "Our DFT code, r²SCAN DFPT Γ-point phonons, permittivity and Born charges with their ground state (12 atoms, 75 k-points, further k-points of its own for the field's response): 3.1 min on 16 vCPUs (Intel Xeon).", "pydefect, finite-size charge corrections, 14 runs: 1 to 3 s each on 4 vCPUs, summing to 27 s.", "Its runs, timed or not, include those on the perfect crystal, and the semilocal search for the defect's structures."]}}